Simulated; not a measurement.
{"formula": "SrCa5S6", "space_group": "C2/m", "property": "Seebeck coefficient against doping and temperature", "of": {"carriers": "holes"}, "method": {"name": "Boltzmann equation at a constant relaxation time, on HSE06's bands with spin–orbit coupling, as our own script fitted them to its levels and r²SCAN's", "program": "The DFT code and BoltzTraP2 26.3.1", "known_error": "In our only tests with gaps over 1 eV in r²SCAN, on three oxides and TiCoSb, whose gaps reach 2.2 eV, it fell short of all 14 measured coefficients, typically by a third."}, "notes": ["BoltzTraP2 interpolated the bands from 447 k-points that symmetry leaves distinct, and misses further points near the edges by about 1 meV.", "Each mass is that of one parabolic band with as many holes and the same conductivity or Seebeck coefficient.", "The values without an axis are for grains of all orientations side by side. In so low a symmetry the axes are the conductivity's principal ones, which are found anew at each doping and temperature.", "While one sign of carrier conducts, the coefficient depends on how the relaxation time changes with energy, and not on its length. The second set of values has scattering in proportion to the density of states, which in doped crystals missed measurements by more, nearly always falling short, and sometimes had the wrong sign.", "Doping only moves the Fermi level in the static crystal's bands, which is crude at 10²¹ per cm³. Phonon drag and polarons are left out, and whether the crystal can be so doped or so heated isn't calculated.", "The remaining notes are on the crystal's structure and ground state.", "The gap in r²SCAN is typically 20 to 30% too narrow, by our tests."], "caution": "Some of these results are doubtful; see the notes after them.", "values": {"net_doping_per_cm3": [1e+18, 1e+19, 1e+20, 1e+21], "seebeck_coefficient_microvolt_per_K": {"300 K": [519, 324, 151, 57], "600 K": [636, 439, 251, 107], "900 K": [704, 507, 313, 144]}, "seebeck_coefficient_with_scattering_by_density_of_states_microvolt_per_K": {"300 K": [454, 260, 91, 29], "600 K": [556, 359, 174, 58], "900 K": [622, 424, 233, 85]}, "seebeck_coefficient_by_axis_microvolt_per_K": {"best conducting": {"300 K": [519, 324, 151, 58], "600 K": [636, 439, 251, 107], "900 K": [704, 507, 313, 145]}, "second": {"300 K": [519, 324, 151, 57], "600 K": [636, 438, 251, 107], "900 K": [704, 506, 313, 144]}, "third": {"300 K": [519, 324, 152, 56], "600 K": [636, 439, 251, 107], "900 K": [705, 507, 313, 144]}}, "conductivity_over_relaxation_time_1e18_per_ohm_m_s": {"300 K": [0.033, 0.32, 3.0, 26], "600 K": [0.029, 0.29, 2.8, 26], "900 K": [0.027, 0.27, 2.7, 25]}, "conductivity_over_relaxation_time_by_axis_1e18_per_ohm_m_s": {"best conducting": {"300 K": [0.033, 0.33, 3.0, 26], "600 K": [0.029, 0.29, 2.8, 26], "900 K": [0.027, 0.27, 2.7, 25]}, "second": {"300 K": [0.033, 0.33, 3.0, 26], "600 K": [0.029, 0.29, 2.8, 26], "900 K": [0.027, 0.27, 2.7, 25]}, "third": {"300 K": [0.033, 0.32, 3.0, 26], "600 K": [0.029, 0.29, 2.8, 26], "900 K": [0.027, 0.27, 2.7, 25]}}, "fermi_level_below_the_valence_band_top_eV": {"300 K": [-0.09, -0.03, 0.05, 0.22], "600 K": [-0.24, -0.12, 0.01, 0.21], "900 K": [-0.42, -0.25, -0.06, 0.18]}, "conductivity_mass_in_electron_masses": {"300 K": [0.86, 0.87, 0.93, 1.1], "600 K": [0.97, 0.97, 1.0, 1.1], "900 K": [1.0, 1.0, 1.1, 1.1]}, "seebeck_mass_in_electron_masses": {"300 K": [1.2, 1.2, 1.3, 1.9], "600 K": [1.5, 1.5, 1.6, 1.9], "900 K": [1.7, 1.7, 1.8, 1.9]}, "highest_power_factor_over_relaxation_time_1e10_W_per_m_K2_s": {"300 K": 8.8, "600 K": 29, "900 K": 52}, "doping_at_that_power_factor_per_cm3": {"300 K": 6e+20, "600 K": 1e+21, "900 K": 1e+21}, "seebeck_coefficient_at_that_power_factor_microvolt_per_K": {"300 K": 72, "600 K": 107, "900 K": 144}, "with_a_coefficient_of_at_least_100_microvolt_per_K": {"highest_power_factor_over_relaxation_time_1e10_W_per_m_K2_s": {"300 K": 8.1}, "doping_at_that_power_factor_per_cm3": {"300 K": 3e+20}, "seebeck_coefficient_at_that_power_factor_microvolt_per_K": {"300 K": 101}}, "gap_of_these_bands_eV": 3.39}, "structure": {"cell": {"a": 7.053, "b": 12.215, "c": 7.05, "beta": 109.49}, "sites": [["Sr", "2a", 0, 0, 0], ["Ca", "2d", 0, 0.5, 0.5], ["Ca", "4g", 0, 0.3331, 0], ["Ca", "4h", 0, 0.1664, 0.5], ["S", "4i", 0.2561, 0, 0.7447], ["S", "8j", 0.2446, 0.3294, 0.746]], "relaxed_in": "r²SCAN", "starting_structure": "a calculated one from the Alexandria database"}, "ground_state": {"method": "r²SCAN", "program": "dft", "energy_above_hull_meV_per_atom": 10, "magnetic_order": "none"}, "notes_on_the_results": {"notes": ["The bands are r²SCAN's, corrected by a fit to HSE06's own levels at 39 k-points. Near the edges the fit misses a point that is left out of it by about 2 meV, on average.", "The bands have a gap of 3.39 eV, against a gap of 2.79 eV in r²SCAN with spin–orbit coupling.", "Within 0.3 eV of their top, the valence bands have maxima at Γ (one valley, shared by 2 bands) and at Γ (one valley, 0.10 eV lower).", "The highest power factor is sought among the dopings of 10¹⁷ to 10²¹ per cm³ that give the coefficient the carriers' own sign, and leave the Fermi level within 0.5 eV of the gap. At 600 and 900 K it is still rising at one of those limits. At 300 K its coefficient is under 100 μV/K in size, so the carriers' own conduction of heat would leave a poor thermoelectric."]}, "run_times": {"this_property": ["r²SCAN+SOC single point with band energies, 7 runs (12 atoms, 36 k-points): from 10 s (bands at 8 k-points) to 39 s (bands at 117 k-points) on 16 vCPUs (AMD EPYC), summing to 3.4 min.", "Gaussian-process model of a hybrid's correction to the bands, 3 runs: 3 s each on 4 vCPUs (AMD EPYC), summing to 9 s.", "HSE06+SOC single point with band energies, 2 runs (12 atoms, 18 k-points, light settings): 69 s (bands at 13 k-points) and 91 s (bands at 18 k-points) on 16 vCPUs (AMD EPYC).", "BoltzTraP2, band interpolation and Boltzmann transport (12 atoms, 13 bands, 447 irreducible k-points): 8 s on 4 vCPUs (AMD EPYC).", "BoltzTraP2, band interpolation and search for valleys (12 atoms, 13 bands, 447 irreducible k-points): 4 s on 4 vCPUs (AMD EPYC).", "Together these used 98 vCPU-minutes."]}}